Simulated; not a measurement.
{"fragment": "CH3F", "formula": "CH3F", "face": "Rh(100)", "about": "Part of a network of reactions for the thermal atomic layer deposition of Rh on itself. The slab was cut from the crystal at rev-vdW-DF2's lattice (a = 3.811 Å), and is 7.6 Å thick, with its lowest 60% of atoms held. In rev-vdW-DF2 its surface energy is 14% above that of the lowest face that was tried, (111). In rev-vdW-DF2's tests of this slab with Cl, CO and an adatom, a finer k-mesh than the energies' moved an energy of adsorption by up to 0.01 eV (0.6%), a wider cell (where the site was the same) by 0.007 eV (0.4%), and more held layers by 0.02 eV (1.1%), where the percentages are of those energies' mean size.", "method": "Plane-wave PAW DFT. rev-vdW-DF2 made the structures and vibrations, from starts that learned potentials proposed, and r²SCAN+rVV10, optB88-vdW and RPBE are single points on those structures. optB88-vdW is close kin to rev-vdW-DF2, so their agreement shows little, and RPBE has no dispersion, so it binds large fragments too weakly. A star marks what is adsorbed. Each fragment is alone in its cell on a clean face, where a film that grows is crowded and rough. Energies are electronic, with no zero-point energy unless they say so. The slab is Rh80, with its lowest 48 atoms held, in a cell of 1.16 nm² by 25 Å, with a dipole correction. Its k-mesh is 2×2 shifted for structures and 3×3 for energies, which are extrapolated from a Gaussian smearing of 0.2 eV. Each energy had a search for lower electronic states. rev-vdW-DF2's also tested for a magnet, and the other methods have spin only where it found one. Free molecules and solids were relaxed in rev-vdW-DF2 too, in cells and meshes of their own, and each method has one cutoff for them and the slab. Atoms count as bonded within 1.22 times the sum of their covalent radii plus 0.1 Å, and hollows of different stacking aren't told apart. Wavenumbers are with the slab held still, so by the reduced mass the stretch of a bond to one of its atoms is too low, by up to about half where that atom is much the lighter.", "search": "The learned potential PET-MAD relaxed 40 starts, which were made by docking it at random sites. It then tried 16 changes to the lowest. Another learned potential relaxed 96 more starts. DFT relaxed 5 of the proposed structures.", "known_errors": ["Against 9 binding energies of H, O and small molecules on Ru, Rh and Ir, derived from measurements, the mean absolute error was 0.33 eV (29% of the mean size) in rev-vdW-DF2, 0.49 (43%) in r²SCAN+rVV10, 0.33 (29%) in optB88-vdW and 0.29 (25%) in RPBE. In rev-vdW-DF2, all of them were too strong. RPBE's error is mostly that of NH₃ and two alkanes, which it binds too weakly or not at all. In rev-vdW-DF2, 7 differences between them of over 0.2 eV (0.61 on average) were 25% off, and 100% had the right sign. So rev-vdW-DF2 missed our pass mark (0.2 eV and 25%, with differences under 50% off and 85% right in sign). Trends between faces are barely tested. No measured case had a halogen, a precursor or a large ligand, or was on Mo or a compound.", "A random 75 early fragments were searched again, about three times as hard and from another seed. In rev-vdW-DF2 that found a state over 0.1 eV lower (3% of a mean formation energy) in 6 of them, by at most 0.8 eV. The larger ones among them had had about 50 to 65 starts on PET-MAD, where later ones have 112."], "adsorption_energy_eV": {"reaction": "CH3F(g) → CH3F*", "rev-vdW-DF2": -0.24, "r²SCAN+rVV10": -0.36, "optB88-vdW": -0.3, "RPBE": 0.12, "range": "0.48 eV, 188% of their mean size (0.12 eV without RPBE)", "signs": "differ, but only by RPBE's"}, "formation_energy_eV": {"reaction": "CH4(g) + HF(g) → CH3F* + H2(g)", "rev-vdW-DF2": 0.87, "r²SCAN+rVV10": 0.84, "optB88-vdW": 0.77, "RPBE": 1.33, "range": "0.56 eV, 59% of their mean size (0.10 eV without RPBE)", "signs": "agree"}, "desorption": {"about": "Whole, by detailed balance with an ideal gas, assuming that every collision sticks with no barrier, on 15 sites a nm². It may react sooner. The adsorbate's atoms vibrate harmonically on a rigid slab, with imaginary modes and those under 50 cm⁻¹ raised to that, which understates the entropy of what is loosely bound.", "°C": [200, 300, 400], "rev-vdW-DF2_zero_point_change_on_adsorbing_eV": 0.02, "free_energy_of_adsorption_at_10_Pa_eV": {"rev-vdW-DF2": [0.74, 0.93, 1.12], "r²SCAN+rVV10": [0.62, 0.81, 1.0], "optB88-vdW": [0.68, 0.87, 1.06]}, "log10_rate_constant_per_s": {"rev-vdW-DF2": [12.1, 12.3, 12.5], "r²SCAN+rVV10": [10.8, 11.2, 11.6], "optB88-vdW": [11.4, 11.8, 12.0], "range": [1.3, 1.1, 0.9]}, "unbound_at_this_structure_or_too_weakly_bound_for_a_rate_in": ["RPBE"]}, "in_rev-vdW-DF2": {"bonded": "no bond to the slab", "bonds_to_the_slab_Å": "none, and the nearest contact is 2.59 Å", "own_bonds_Å": {"C1–H2": 1.1, "C1–H3": 1.1, "C1–H4": 1.1, "C1–F5": 1.42}, "bader_charge_e": -0.03, "bader_charges_e": {"C1": 0.51, "H2": 0.03, "H3": 0.04, "H4": 0.04, "F5": -0.65}, "work_function_eV": {"clean": 5.37, "with_it": 4.9}, "largest_move_of_a_slab_atom_Å": 0.03, "wavenumbers_cm-1": "31 41 52 75 87 124 950 1141 1144 1416 1427 1428 2932 3019 3049", "structure_Å": "C1 0.00 0.00 3.30; H2 0.82 -0.58 2.85; H3 0.17 1.08 3.17; H4 -0.14 -0.25 4.36; F5 -1.20 -0.34 2.63"}, "run_times": ["a search for a fragment's poses with the learned potential PET-MAD (85 atoms): 238 s on 16 vCPUs (AMD EPYC).", "relaxations with a learned potential, and not DFT (85 atoms): 11 s on one shared H100.", "rev-vdW-DF2 relaxation of a slab, 6 runs (80 to 85 atoms): 67 to 369 s each on 16 vCPUs (AMD EPYC, Intel Xeon).", "rev-vdW-DF2 single point on a slab, with a search for lower electronic states, 3 runs (80 to 85 atoms): 36 to 509 s each on 16 vCPUs (AMD EPYC).", "r²SCAN+rVV10 single point on a slab, with a search for lower electronic states, 2 runs (80 to 85 atoms): 157 to 187 s each on 16 vCPUs (AMD EPYC).", "optB88-vdW single point on a slab, with a search for lower electronic states, 2 runs (80 to 85 atoms): 129 to 163 s each on 16 vCPUs (Intel Xeon).", "RPBE single point on a slab, with a search for lower electronic states, 2 runs (80 to 85 atoms): 110 to 153 s each on 16 vCPUs (Intel Xeon).", "rev-vdW-DF2 force constants of an adsorbate by finite differences in the DFT code (85 atoms): 639 s on 16 vCPUs (AMD EPYC)."]}